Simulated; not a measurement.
{"material": "amorphous Sc₀.₇Mg₀.₃O₀.₈₂N₀.₃₅ on GaN", "family": "amorphous insulators on GaN and silicon carbide", "design": {"channel": "GaN", "host": "Sc", "guest": "Mg", "share": 0.3, "nitrogen": 0.3}, "what": "one cell of amorphous Sc₀.₇Mg₀.₃O₀.₈₂N₀.₃₅", "formula": "Mg16Sc37N19O43", "method": "Quenched from the melt with the learned potential PET-MAD, which also gave the vibrations, and relaxed with its cell in r²SCAN (our DFT code). The gap with vibrations is from one snapshot, so its difference from the gap at rest is noisy. A gap is at Γ. It passes over one filled level for every 20 anions, and up to as many empty ones that are spread over fewer than ten atoms. Our DFT code is version 0.2.0, and VASP is version 6.6.1, in our patched build r10. PET-MAD gives forces in two ways, as the gradient of its energy and by a quicker direct prediction, which needn't agree with it. This cell was quenched with the gradient, and the glasses in the method's own check against measurements with the direct forces. The optical permittivity is from r²SCAN in VASP.", "check_against_measurements": {"summary": "Barriers for holes were compared with 18 photoemission values from three groups, mostly of simple oxides on GaN. A change of insulator within one group's values was 0.63 eV off, against 1.03 eV for predicting no change, but among the metal oxides alone it was hardly better than predicting no change. Barriers for electrons failed the same check (1.6 eV off, no better than no change), and oxynitrides, the interface's own dipole and the other properties are unchecked.", "properties": {"barrier for holes": {"bar": "missed, with an error in a change of 0.63 eV, where 0.5 was allowed and predicting no change gives 1.03", "least_change_taken_as_resolved": "0.65 eV"}}, "failed": {"barrier for electrons": "an error in a change of 1.63 eV, against a bar of 0.50 and 1.60 for predicting no change"}}, "known_limit": "Against 12 measured cases on GaN and SiC, ten of this method's conduction edges were within about 0.8 eV, as often high as low. MgO's was about 3 eV too low, and that of an oxide of Al and Ti 1.5 eV too high. So a change in the barrier for electrons between insulators was no better than predicting none.", "caveats": ["By our own rule, a cell is partly crystallised if its cations' strongest Bragg peak is over half a perfect crystal's. Glassy ones have 0.15 to 0.4 of it, and some lie between.", "The hybrid's gaps of these glasses can miss those of real films by about 2 eV either way. Silica's is 9.9 eV against a measured 8.9 (Afanas'ev and Stesmans, 2000), and MgO's barriers on GaN are 2.3 eV for holes and 0.1 for electrons, against a measured 1.2 and 2.8 (Supardan and colleagues, 2019)."], "quench_ps": 14.7, "partly_crystallised": false, "density_g_cm3": 3.474, "optical_permittivity_zz": 4.628, "gap_ev": {"r2scan": 2.915, "hse06": 3.697, "dielectric_dependent_pbe0": 4.166, "dielectric_dependent_pbe0_with_vibrations": 4.107}, "cations": {"Mg": {"anions_around": 4.562, "median_bond_angstrom": 2.083}, "Sc": {"anions_around": 5.378, "median_bond_angstrom": 2.124}}, "largest_force_left_ev_angstrom": 0.048, "structure_from_learned_potential": {"lattice_angstrom": [[11.312, 0.0, 0.0], [0.0, 11.312, 0.0], [0.0, 0.0, 11.312]], "sites_fractional": [["Mg", 0.0087, 0.8334, 0.9565], ["O", 0.9911, 0.0503, 0.3086], ["O", 0.8587, 0.0033, 0.9834], ["Sc", 0.9425, 0.2926, 0.0863], ["N", 0.6348, 0.4811, 0.9079], ["O", 0.9258, 0.7339, 0.3459], ["Mg", 0.0674, 0.4877, 0.1875], ["Mg", 0.0561, 0.9424, 0.7019], ["N", 0.0072, 0.3385, 0.2625], ["Sc", 0.5592, 0.1025, 0.4745], ["N", 0.5758, 0.8606, 0.9272], ["O", 0.1424, 0.2503, 0.4465], ["Sc", 0.2197, 0.2912, 0.0222], ["Sc", 0.6823, 0.4829, 0.105], ["Sc", 0.7981, 0.0399, 0.6375], ["O", 0.9895, 0.7846, 0.7052], ["O", 0.7558, 0.4009, 0.6928], ["Sc", 0.3783, 0.8061, 0.0978], ["Sc", 0.8162, 0.7496, 0.7486], ["O", 0.6715, 0.2687, 0.399], ["Sc", 0.5109, 0.6415, 0.4763], ["Mg", 0.8435, 0.0495, 0.3929], ["N", 0.5828, 0.3306, 0.1241], ["O", 0.353, 0.6859, 0.4107], ["Mg", 0.5218, 0.1795, 0.7354], ["Sc", 0.3492, 0.8772, 0.4068], ["O", 0.7673, 0.5033, 0.267], ["N", 0.6563, 0.7138, 0.3661], ["O", 0.339, 0.977, 0.0496], ["N", 0.1611, 0.053, 0.601], ["O", 0.8748, 0.2437, 0.9167], ["O", 0.4798, 0.3548, 0.7713], ["Sc", 0.6965, 0.8233, 0.5092], ["O", 0.4204, 0.005, 0.5085], ["Sc", 0.5143, 0.3482, 0.9542], ["Sc", 0.2545, 0.5628, 0.983], ["O", 0.2504, 0.6828, 0.1456], ["N", 0.2355, 0.0307, 0.3458], ["O", 0.9144, 0.9277, 0.5202], ["Sc", 0.1208, 0.1789, 0.2739], ["Mg", 0.2502, 0.0734, 0.7735], ["O", 0.945, 0.0827, 0.729], ["Sc", 0.5446, 0.8642, 0.7361], ["N", 0.4123, 0.2591, 0.5626], ["N", 0.3743, 0.6972, 0.9311], ["N", 0.4377, 0.8781, 0.2528], ["Sc", 0.5603, 0.6671, 0.9357], ["Mg", 0.7369, 0.1432, 0.0044], ["O", 0.1879, 0.2333, 0.8425], ["O", 0.875, 0.1703, 0.5165], ["Mg", 0.412, 0.3289, 0.1907], ["Sc", 0.0916, 0.9696, 0.4358], ["Sc", 0.7941, 0.3995, 0.8683], ["Sc", 0.8276, 0.3377, 0.3107], ["O", 0.4711, 0.1826, 0.3215], ["Mg", 0.3767, 0.6432, 0.7469], ["N", 0.1265, 0.9619, 0.8752], ["O", 0.5245, 0.7913, 0.5642], ["Sc", 0.5, 0.0213, 0.9612], ["Sc", 0.0632, 0.4118, 0.4259], ["Mg", 0.7516, 0.29, 0.5557], ["O", 0.0653, 0.1472, 0.0702], ["Sc", 0.7931, 0.6911, 0.2333], ["O", 0.4239, 0.4477, 0.3188], ["O", 0.9759, 0.6318, 0.1489], ["Sc", 0.988, 0.0972, 0.8996], ["O", 0.11, 0.6883, 0.9185], ["N", 0.8539, 0.7385, 0.9278], ["O", 0.6553, 0.1528, 0.6265], ["N", 0.1517, 0.5453, 0.3384], ["N", 0.6785, 0.9837, 0.4087], ["O", 0.408, 0.5333, 0.6166], ["N", 0.8121, 0.657, 0.5852], ["O", 0.6571, 0.6671, 0.0939], ["O", 0.8745, 0.4216, 0.47], ["Sc", 0.9026, 0.498, 0.6296], ["Sc", 0.9544, 0.5904, 0.9794], ["N", 0.8102, 0.2002, 0.1763], ["Sc", 0.7433, 0.8559, 0.0056], ["Sc", 0.0331, 0.1889, 0.5957], ["Sc", 0.3405, 0.3823, 0.6725], ["O", 0.039, 0.3558, 0.6486], ["O", 0.2439, 0.7434, 0.6999], ["Sc", 0.0897, 0.3862, 0.8212], ["Sc", 0.6309, 0.1887, 0.2227], ["O", 0.5895, 0.1755, 0.9038], ["O", 0.8457, 0.4499, 0.0354], ["O", 0.2213, 0.5008, 0.7863], ["O", 0.0605, 0.5894, 0.572], ["O", 0.4263, 0.0285, 0.7871], ["O", 0.0569, 0.8802, 0.1239], ["O", 0.7848, 0.8683, 0.1799], ["Sc", 0.5078, 0.3521, 0.4356], ["Mg", 0.2425, 0.8147, 0.8653], ["Sc", 0.0758, 0.7414, 0.2438], ["O", 0.9463, 0.5118, 0.8082], ["N", 0.7148, 0.89, 0.6931], ["Sc", 0.9601, 0.7455, 0.5171], ["N", 0.3526, 0.4143, 0.0313], ["Mg", 0.1677, 0.9991, 0.0543], ["O", 0.6081, 0.4845, 0.5154], ["Mg", 0.9193, 0.9991, 0.1561], ["Mg", 0.371, 0.0604, 0.2256], ["Sc", 0.2915, 0.1332, 0.4924], ["Mg", 0.7476, 0.5591, 0.437], ["N", 0.0949, 0.427, 0.0099], ["O", 0.1396, 0.801, 0.4269], ["O", 0.2751, 0.2126, 0.1738], ["O", 0.604, 0.0427, 0.1162], ["Mg", 0.2029, 0.65, 0.4885], ["Sc", 0.5917, 0.4912, 0.7105], ["O", 0.5596, 0.6654, 0.7565], ["Sc", 0.6191, 0.8913, 0.2626], ["Sc", 0.105, 0.6486, 0.7407], ["Sc", 0.3128, 0.5754, 0.2766]]}, "structure_after_r2scan": {"lattice_angstrom": [[11.237, 0.052, 0.196], [0.052, 11.103, 0.087], [0.196, 0.087, 11.523]], "sites_fractional": [["Mg", 0.0033, 0.8377, 0.9647], ["O", 0.9888, 0.0506, 0.3074], ["O", 0.8607, 0.9991, 0.9882], ["Sc", 0.9434, 0.2954, 0.085], ["N", 0.635, 0.4817, 0.9119], ["O", 0.9239, 0.7136, 0.3507], ["Mg", 0.074, 0.4897, 0.1805], ["Mg", 0.0659, 0.9425, 0.7084], ["N", 0.0079, 0.3409, 0.2581], ["Sc", 0.5556, 0.0998, 0.4779], ["N", 0.5728, 0.8585, 0.932], ["O", 0.1378, 0.2514, 0.4407], ["Sc", 0.2244, 0.2912, 0.0169], ["Sc", 0.6786, 0.4802, 0.1089], ["Sc", 0.8014, 0.0394, 0.6388], ["O", 0.9854, 0.7901, 0.6994], ["O", 0.7587, 0.3952, 0.6967], ["Sc", 0.3858, 0.8098, 0.0915], ["Sc", 0.8126, 0.7478, 0.751], ["O", 0.6688, 0.2616, 0.3991], ["Sc", 0.5111, 0.6413, 0.4831], ["Mg", 0.8367, 0.0525, 0.392], ["N", 0.5831, 0.3223, 0.1215], ["O", 0.3532, 0.6846, 0.4171], ["Mg", 0.5306, 0.1779, 0.7413], ["Sc", 0.3402, 0.878, 0.4028], ["O", 0.763, 0.4966, 0.2675], ["N", 0.6574, 0.7125, 0.3721], ["O", 0.3398, 0.9822, 0.0502], ["N", 0.1599, 0.0552, 0.5981], ["O", 0.874, 0.2445, 0.9222], ["O", 0.486, 0.3512, 0.7734], ["Sc", 0.6977, 0.8251, 0.5113], ["O", 0.4128, 0.001, 0.5027], ["Sc", 0.5165, 0.3469, 0.9549], ["Sc", 0.2551, 0.5697, 0.9835], ["O", 0.2541, 0.6859, 0.1399], ["N", 0.2318, 0.031, 0.3444], ["O", 0.8984, 0.9238, 0.5113], ["Sc", 0.1203, 0.1785, 0.2715], ["Mg", 0.2573, 0.0795, 0.7678], ["O", 0.9444, 0.0824, 0.7301], ["Sc", 0.5422, 0.8622, 0.7399], ["N", 0.4089, 0.2595, 0.5627], ["N", 0.3741, 0.6996, 0.9246], ["N", 0.4339, 0.8707, 0.2492], ["Sc", 0.5594, 0.663, 0.9348], ["Mg", 0.7354, 0.1445, 0.0114], ["O", 0.2156, 0.2477, 0.834], ["O", 0.8753, 0.1703, 0.5146], ["Mg", 0.4102, 0.3295, 0.1918], ["Sc", 0.0847, 0.9741, 0.4371], ["Sc", 0.7955, 0.401, 0.8696], ["Sc", 0.8276, 0.3315, 0.313], ["O", 0.465, 0.1835, 0.3236], ["Mg", 0.3735, 0.6442, 0.7462], ["N", 0.1277, 0.9667, 0.8756], ["O", 0.5264, 0.7886, 0.5722], ["Sc", 0.503, 0.0237, 0.9616], ["Sc", 0.0612, 0.4145, 0.4146], ["Mg", 0.7451, 0.2936, 0.5539], ["O", 0.0684, 0.1532, 0.0612], ["Sc", 0.7985, 0.6837, 0.234], ["O", 0.4261, 0.451, 0.315], ["O", 0.976, 0.6345, 0.1456], ["Sc", 0.9831, 0.0961, 0.8996], ["O", 0.1083, 0.6925, 0.9165], ["N", 0.8505, 0.7396, 0.9278], ["O", 0.654, 0.1496, 0.6232], ["N", 0.1548, 0.552, 0.3285], ["N", 0.671, 0.9827, 0.4019], ["O", 0.4178, 0.5313, 0.6244], ["N", 0.8105, 0.6532, 0.5899], ["O", 0.6484, 0.6686, 0.0981], ["O", 0.877, 0.4196, 0.4702], ["Sc", 0.9059, 0.493, 0.6315], ["Sc", 0.9532, 0.5917, 0.9777], ["N", 0.8125, 0.195, 0.1815], ["Sc", 0.7359, 0.8508, 0.0139], ["Sc", 0.0309, 0.1927, 0.5946], ["Sc", 0.3434, 0.377, 0.6837], ["O", 0.0432, 0.3547, 0.6576], ["O", 0.2433, 0.7551, 0.7038], ["Sc", 0.0956, 0.3911, 0.8212], ["Sc", 0.6297, 0.181, 0.226], ["O", 0.5963, 0.1749, 0.9039], ["O", 0.8431, 0.4514, 0.0347], ["O", 0.2246, 0.5091, 0.7842], ["O", 0.0624, 0.5897, 0.5733], ["O", 0.4315, 0.0286, 0.7887], ["O", 0.0567, 0.8828, 0.1251], ["O", 0.7858, 0.862, 0.1832], ["Sc", 0.5055, 0.3525, 0.434], ["Mg", 0.2413, 0.8175, 0.8659], ["Sc", 0.0747, 0.7398, 0.2446], ["O", 0.9465, 0.5159, 0.8078], ["N", 0.7125, 0.8901, 0.6937], ["Sc", 0.9568, 0.7439, 0.5177], ["N", 0.3546, 0.4175, 0.0311], ["Mg", 0.167, 0.0015, 0.0498], ["O", 0.6137, 0.4756, 0.5168], ["Mg", 0.9138, 0.0002, 0.1598], ["Mg", 0.3698, 0.0595, 0.2221], ["Sc", 0.2903, 0.1377, 0.4854], ["Mg", 0.7535, 0.5586, 0.4397], ["N", 0.0954, 0.4274, 0.0064], ["O", 0.1335, 0.8025, 0.4239], ["O", 0.2754, 0.212, 0.1696], ["O", 0.6055, 0.0404, 0.1134], ["Mg", 0.1969, 0.6468, 0.4797], ["Sc", 0.5947, 0.4909, 0.7083], ["O", 0.5654, 0.6654, 0.7599], ["Sc", 0.6168, 0.8777, 0.269], ["Sc", 0.1041, 0.6556, 0.7391], ["Sc", 0.3217, 0.5872, 0.2742]]}, "run_times": ["r²SCAN and HSE06 on the channel's crystal in our DFT code (4 atoms): 11 s on 16 vCPUs (Intel Xeon).", "melt and quench of the insulator on the channel with PET-MAD, 10 runs (300 atoms): 1,088 to 1,897 s each on 16 vCPUs (AMD EPYC, Intel Xeon).", "r²SCAN relaxation of the stack in our DFT code, 10 runs (390 atoms): 374 to 1,175 s each on 16 vCPUs (AMD EPYC, Intel Xeon).", "melt, quench and vibrations of the glass with PET-MAD, on its energy's gradient, 6 runs (115 atoms): 2,660 to 3,699 s each on 4 vCPUs (AMD EPYC, Intel Xeon).", "r²SCAN relaxation of the glass in our DFT code, 6 runs (115 atoms): 99 to 549 s each on 16 vCPUs (AMD EPYC, Intel Xeon).", "levels of the glass in our DFT code, once with HSE06 and twice with dielectric-dependent PBE0, 6 runs (115 atoms): 257 to 575 s each on 16 vCPUs (AMD EPYC, Intel Xeon)."]}